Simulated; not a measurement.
{"material": "amorphous SiO₂/largely crystalline HfO₂ with an oxide layer of 50% Ac and 50% Ge", "family": "dipole layers between amorphous silica and largely crystalline hafnia", "design": {"dopant": "Ge", "codopant": "Ac", "share": 50}, "added_cations_1e14_per_cm2": {"Ac": 3.63, "Ge": 3.63}, "method": "Learned potentials made this structure. NEP89 quenched the two films, and PET-MAD relaxed them, and then, with every mass set to 25 u, melted the middle of the stack at 5000 K, held it at 3200 K for 4.5 ps, cooled it to 1400 K in 9 ps and then to 100 K, and relaxed it. r²SCAN at 500 eV (PAW, Γ point, dipole correction) then relaxed it for up to 12 steps, towards 0.12 eV/Å. Atoms tagged 0 stayed where the potentials put them, and those tagged 2 moved as one body. The undoped stacks' and crystalline oxides' values were calculated beforehand in the DFT code, with the same PAW files. A threshold shift is the vacuum step of a blank, which is the same stack with a layer of HfO₂, less this stack's.", "check_against_measurements": "This method missed its check: for six elements, differences between mean shifts were 0.32 V off, where 0.25 was allowed and predicting no change gives 0.44. That supports a large change's direction, and not its size. The other quantities are unchecked. No measured shift was compared for Ac. No measured shift was compared for Ge.", "limits": "There is no silicon channel, gate metal or fixed charge, and the layer was put at the interface by hand. The potentials have no explicit long-range electrostatics. PET-MAD's energies favour large dipoles more than r²SCAN's do, so it probably exaggerates differences between layers. The slab's free faces can set its gap. The melt's height is fixed by an assumed volume for each oxide, which the added thickness mostly repeats.", "note": "This is one small glass. Its step scatters from glass to glass by 0.6 to 1.2 V, depending on the layer, so only the mean of many is a prediction. A state's shares are as the DFT code divides it among the atoms, and another division would give other shares.", "zero_of_the_shifts": "The blank only adds HfO₂ to HfO₂, which should shift nothing, yet its vacuum step lies 0.26 ± 0.05 V from that of the stack with no layer, for an unknown cause. So the zero of these shifts is unsure by about that much, and those from the blank were mostly more negative than the measured ones.", "threshold_shift_of_all_cells_V": {"mean": -0.442, "standard_error": 0.082, "cells": 124, "mean_from_the_stack_with_no_layer": -0.177}, "r2SCAN": {"vacuum_step_hafnia_less_silica_eV": 0.239, "slab_gap_eV": 0.586, "highest_filled_state_shares": {"O": 0.94, "Si": 0.0, "Hf": 0.04, "Ge": 0.0, "Ac": 0.02}, "lowest_empty_state_shares": {"O": 0.56, "Si": 0.03, "Hf": 0.0, "Ge": 0.4, "Ac": 0.01}, "threshold_shift_V": -0.974, "largest_force_left_eV_per_angstrom": 2.672, "dopants": {"Ac": {"effective_coordination_number": 5.91, "oxygen_bond_angstrom": 2.531, "share_of_its_oxygens_on_Si": 0.26, "share_of_its_oxygens_on_Hf": 0.74}, "Ge": {"effective_coordination_number": 3.6, "oxygen_bond_angstrom": 1.768, "share_of_its_oxygens_on_Si": 0.5, "share_of_its_oxygens_on_Hf": 0.36}}, "Si_O_Si_bridges": 41, "oxygens_on_one_Si": 14, "O_O_bonds": 0}, "structure_from_the_learned_potentials": {"cell_angstrom": [10.5, 10.5, 30.0], "elements": "O O Si O O O O O O O Si O O O Si Si O O Si Si O O Si Si O O Si O Si Si O Si Si Si Si Si O Si Si O Si O Si O O O O O Si O O O O O O Si O O O O O O O Si O O Si O O O O O O Hf Hf Hf O O O Hf O O O O O Hf O O O Hf Hf Hf O O O Hf O O O O O Hf O O O O O O O Hf O O O O Hf O Hf O O Hf Hf O O O Hf O O O O O Hf O Hf Hf Hf Hf O Hf O O O Hf O Hf Ge O O O O O O Ac O O O O Ac Ac O O O Ge Ac Ge O Ge", "tags": "1010001011010010111101101000001110001111111110101111000010000010000101112211222121112211111212222121121221212212111112122111222222211112111222211111111111111111111111", "positions_angstrom": [[8.641, 9.024, 10.261], [10.096, 2.97, 6.339], [5.251, 7.973, 10.963], [10.276, 7.886, 8.462], [8.275, 9.634, 7.819], [0.673, 5.413, 7.581], [8.733, 5.701, 10.258], [6.567, 9.819, 5.674], [1.369, 6.377, 10.02], [0.956, 2.606, 13.136], [7.968, 6.648, 6.688], [10.001, 5.508, 18.842], [10.433, 0.871, 7.884], [6.603, 4.826, 8.68], [2.376, 7.448, 15.549], [10.237, 1.318, 6.329], [8.03, 6.378, 14.436], [0.969, 3.572, 15.833], [4.148, 1.887, 13.024], [2.237, 5.381, 10.973], [8.426, 7.992, 5.832], [5.359, 5.97, 13.944], [6.553, 6.264, 15.047], [3.906, 7.888, 8.238], [3.554, 5.79, 11.824], [9.047, 0.356, 5.705], [1.273, 0.52, 8.715], [5.052, 3.951, 6.859], [8.095, 9.594, 6.206], [8.754, 8.41, 8.771], [6.663, 4.937, 16.006], [7.629, 9.419, 11.52], [3.183, 2.621, 10.017], [2.573, 0.771, 6.175], [4.541, 2.48, 7.31], [5.128, 10.182, 6.339], [6.151, 9.303, 10.836], [0.138, 3.899, 12.617], [7.076, 0.993, 13.663], [7.751, 0.378, 12.281], [7.066, 5.388, 10.134], [7.841, 8.268, 12.57], [4.072, 6.57, 13.177], [2.705, 4.16, 10.041], [1.168, 5.065, 12.131], [2.347, 10.496, 7.61], [3.511, 2.969, 14.134], [4.578, 6.407, 8.089], [8.985, 4.033, 10.214], [6.302, 7.721, 15.798], [6.128, 6.577, 10.688], [7.407, 3.846, 10.709], [7.896, 7.128, 8.257], [5.435, 1.147, 7.021], [3.135, 2.264, 6.513], [9.962, 4.317, 7.302], [5.74, 1.871, 13.199], [4.354, 2.448, 8.916], [2.32, 7.533, 8.0], [6.473, 6.124, 6.331], [8.878, 5.3, 6.578], [1.109, 0.936, 5.494], [4.116, 8.215, 9.812], [0.96, 6.769, 8.475], [9.624, 3.639, 8.748], [4.681, 8.892, 7.225], [5.628, 5.337, 7.482], [1.894, 1.801, 9.504], [3.78, 10.468, 5.415], [7.866, 2.011, 14.624], [9.925, 3.33, 11.283], [0.975, 9.912, 9.831], [5.787, 5.559, 22.574], [7.042, 2.057, 24.155], [8.614, 7.119, 19.124], [0.193, 2.079, 17.182], [8.51, 5.561, 22.761], [5.788, 2.058, 22.573], [5.75, 0.308, 24.53], [5.532, 9.046, 20.425], [5.748, 7.314, 24.53], [1.64, 9.612, 17.367], [3.699, 2.197, 11.5], [4.437, 1.733, 18.947], [0.495, 3.81, 24.522], [9.626, 7.309, 23.048], [8.976, 9.062, 15.178], [7.332, 9.876, 17.444], [10.039, 3.993, 20.915], [8.684, 3.71, 19.373], [3.353, 6.842, 18.937], [7.044, 9.056, 24.155], [7.317, 2.111, 18.748], [3.262, 2.06, 22.77], [5.79, 9.054, 22.572], [9.624, 3.809, 23.047], [0.496, 0.309, 24.523], [9.752, 7.322, 20.892], [8.512, 9.058, 22.762], [9.956, 2.01, 19.117], [9.656, 0.438, 17.044], [4.374, 7.312, 23.06], [6.933, 0.044, 20.168], [8.191, 7.308, 24.578], [2.936, 3.81, 24.582], [7.091, 3.672, 20.682], [5.748, 3.812, 24.53], [4.536, 3.695, 20.957], [8.189, 3.809, 24.574], [1.787, 9.058, 24.155], [4.828, 5.568, 18.792], [0.494, 7.309, 24.523], [6.5, 10.309, 14.661], [4.119, 0.619, 16.466], [0.646, 5.769, 20.457], [4.586, 0.309, 21.049], [5.822, 1.95, 20.358], [0.538, 5.553, 22.566], [6.923, 7.562, 20.12], [1.788, 5.557, 24.154], [7.043, 5.559, 24.155], [9.75, 9.063, 18.882], [1.671, 7.559, 19.981], [2.276, 5.057, 19.646], [9.625, 0.31, 23.049], [3.26, 9.062, 22.77], [2.936, 0.31, 24.585], [3.26, 5.561, 22.768], [0.535, 2.057, 22.568], [8.191, 0.308, 24.577], [4.376, 0.31, 23.061], [1.982, 0.1, 20.055], [10.264, 8.982, 16.791], [0.605, 9.275, 20.462], [8.569, 0.372, 19.0], [4.376, 3.812, 23.058], [3.028, 8.854, 15.092], [3.15, 0.154, 18.282], [1.937, 1.935, 18.077], [0.537, 9.055, 22.568], [8.508, 2.058, 22.761], [1.789, 2.059, 24.154], [2.934, 7.31, 24.583], [5.94, 5.444, 20.366], [7.304, 9.193, 15.808], [9.627, 0.111, 20.9], [9.792, 4.705, 13.67], [2.825, 6.886, 16.991], [2.842, 6.549, 14.244], [1.602, 1.054, 15.345], [9.018, 3.377, 17.217], [2.143, 2.621, 20.323], [4.493, 7.201, 20.912], [0.944, 8.762, 12.333], [4.179, 8.907, 18.879], [7.527, 5.396, 18.969], [6.498, 2.632, 16.444], [9.518, 5.309, 16.005], [9.024, 7.387, 17.205], [3.537, 0.467, 13.519], [0.731, 7.513, 15.508], [1.833, 2.671, 14.63], [9.83, 7.347, 13.107], [3.114, 0.052, 15.179], [4.565, 7.948, 12.434], [1.998, 9.728, 11.357]]}, "structure_after_r2SCAN": {"cell_angstrom": [10.5, 10.5, 30.0], "elements": "O O Si O O O O O O O Si O O O Si Si O O Si Si O O Si Si O O Si O Si Si O Si Si Si Si Si O Si Si O Si O Si O O O O O Si O O O O O O Si O O O O O O O Si O O Si O O O O O O Hf Hf Hf O O O Hf O O O O O Hf O O O Hf Hf Hf O O O Hf O O O O O Hf O O O O O O O Hf O O O O Hf O Hf O O Hf Hf O O O Hf O O O O O Hf O Hf Hf Hf Hf O Hf O O O Hf O Hf Ge O O O O O O Ac O O O O Ac Ac O O O Ge Ac Ge O Ge", "tags": "1010001011010010111101101000001110001111111110101111000010000010000101112211222121112211111212222121121221212212111112122111222222211112111222211111111111111111111111", "positions_angstrom": [[8.656, 9.009, 10.252], [10.096, 2.97, 6.339], [5.178, 7.781, 10.988], [10.276, 7.886, 8.462], [8.275, 9.634, 7.819], [0.673, 5.413, 7.581], [8.666, 5.502, 10.385], [6.567, 9.819, 5.674], [1.323, 6.367, 10.006], [1.096, 2.219, 12.81], [7.968, 6.648, 6.688], [9.924, 4.729, 18.627], [10.433, 0.871, 7.884], [6.603, 4.826, 8.68], [2.304, 6.759, 15.368], [10.237, 1.318, 6.329], [7.862, 5.638, 14.179], [0.911, 2.881, 15.715], [3.936, 1.278, 12.797], [2.123, 5.226, 10.817], [8.426, 7.992, 5.832], [5.296, 5.439, 13.599], [6.396, 5.586, 14.824], [3.906, 7.888, 8.238], [3.44, 5.537, 11.655], [9.047, 0.356, 5.705], [1.273, 0.52, 8.715], [5.052, 3.951, 6.859], [8.095, 9.594, 6.206], [8.754, 8.41, 8.771], [6.396, 4.312, 15.81], [7.625, 9.102, 11.547], [3.14, 2.587, 9.944], [2.573, 0.771, 6.175], [4.541, 2.48, 7.31], [5.128, 10.182, 6.339], [6.123, 9.078, 10.892], [0.139, 3.466, 12.411], [6.827, 0.339, 13.71], [7.809, -0.046, 12.441], [7.001, 5.236, 10.186], [7.796, 7.773, 12.353], [3.986, 6.164, 13.048], [2.653, 4.109, 9.814], [0.988, 4.726, 11.815], [2.347, 10.496, 7.61], [3.452, 2.125, 14.134], [4.578, 6.407, 8.089], [8.89, 3.83, 10.201], [6.14, 7.018, 15.591], [5.993, 6.373, 10.69], [7.296, 3.65, 10.635], [7.896, 7.128, 8.257], [5.435, 1.147, 7.021], [3.135, 2.264, 6.513], [9.962, 4.317, 7.302], [5.443, 0.846, 12.905], [4.354, 2.448, 8.916], [2.32, 7.533, 8.0], [6.473, 6.124, 6.331], [8.878, 5.3, 6.578], [1.109, 0.936, 5.494], [4.047, 8.195, 9.842], [0.96, 6.769, 8.475], [9.624, 3.639, 8.748], [4.681, 8.892, 7.225], [5.628, 5.337, 7.482], [1.814, 1.838, 9.432], [3.78, 10.468, 5.415], [7.248, 1.463, 14.745], [9.755, 2.919, 11.177], [1.256, 9.928, 9.992], [5.734, 4.679, 22.328], [6.989, 1.177, 23.909], [8.552, 6.31, 18.888], [0.172, 1.262, 17.027], [8.457, 4.681, 22.514], [5.734, 1.178, 22.327], [5.697, -0.572, 24.284], [5.482, 8.218, 20.174], [5.695, 6.434, 24.283], [1.699, 9.06, 16.676], [3.571, 2.003, 11.4], [4.558, 0.814, 18.533], [0.442, 2.93, 24.275], [9.573, 6.429, 22.802], [8.866, 8.301, 14.984], [7.322, 8.934, 17.346], [10.039, 3.125, 20.661], [8.656, 2.861, 19.156], [3.32, 5.96, 18.753], [6.991, 8.176, 23.909], [7.277, 1.28, 18.517], [3.209, 1.18, 22.523], [5.737, 8.174, 22.326], [9.571, 2.929, 22.801], [0.443, -0.571, 24.276], [9.705, 6.505, 20.648], [8.459, 8.178, 22.515], [9.969, 1.127, 18.962], [9.586, -0.355, 16.841], [4.321, 6.432, 22.813], [6.881, -0.8, 19.967], [8.138, 6.427, 24.332], [2.883, 2.929, 24.335], [7.037, 2.829, 20.454], [5.695, 2.932, 24.284], [4.463, 2.762, 20.689], [8.136, 2.929, 24.328], [1.734, 8.178, 23.909], [4.777, 4.635, 18.53], [0.441, 6.429, 24.276], [6.396, 9.509, 14.542], [3.908, -0.001, 16.013], [0.592, 4.942, 20.212], [4.489, -0.53, 20.772], [5.778, 1.102, 20.147], [0.485, 4.673, 22.319], [6.851, 6.693, 19.889], [1.735, 4.677, 23.908], [6.99, 4.679, 23.909], [9.788, 8.225, 18.614], [1.638, 6.716, 19.743], [2.215, 4.222, 19.407], [9.572, -0.57, 22.803], [3.206, 8.182, 22.523], [2.882, -0.57, 24.338], [3.207, 4.681, 22.522], [0.482, 1.177, 22.321], [8.138, -0.572, 24.33], [4.323, -0.57, 22.814], [1.896, -0.815, 19.659], [10.161, 8.222, 16.546], [0.536, 8.385, 20.246], [8.511, -0.448, 18.785], [4.323, 2.932, 22.812], [2.932, 8.119, 14.619], [3.132, -0.653, 18.037], [1.968, 1.142, 17.846], [0.484, 8.174, 22.321], [8.455, 1.178, 22.515], [1.736, 1.179, 23.907], [2.881, 6.429, 24.336], [5.905, 4.595, 20.109], [7.202, 8.418, 15.676], [9.572, -0.775, 20.661], [9.876, 4.143, 13.588], [2.8, 6.25, 16.802], [2.795, 5.809, 14.114], [1.241, 0.373, 14.916], [9.129, 2.552, 17.139], [1.952, 1.744, 20.175], [4.425, 6.319, 20.618], [0.996, 8.272, 12.302], [4.13, 8.095, 18.622], [7.487, 4.547, 18.714], [5.745, 2.01, 16.543], [9.188, 4.46, 15.886], [8.917, 6.605, 16.956], [2.945, -0.122, 13.0], [0.671, 6.828, 15.304], [1.689, 2.057, 14.454], [9.664, 6.73, 13.091], [2.647, -0.736, 15.051], [4.4, 7.655, 12.413], [1.785, 9.61, 11.634]]}, "run_times": ["melt and quench of 2 cells with the learned potential PET-MAD, 64 runs (166 atoms): 2,563 to 6,130 s each on 4 vCPUs (AMD EPYC, Intel Xeon).", "r²SCAN relaxation, 128 runs (166 atoms): 280 to 3,673 s each on 16 vCPUs (AMD EPYC, Intel Xeon).", "HSE06 single point, 4 runs (166 atoms): 729 to 1,142 s each on 16 vCPUs (AMD EPYC)."]}